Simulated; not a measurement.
{"formula": "Rh2Ga3", "space_group": "I4/mmm", "property": "relaxed structure and formation energy", "method": {"name": "r²SCAN", "program": "dft", "known_error": "On alloys and other crystals with few anions or none in our tests, it missed measured formation enthalpies by 0.05 eV per atom and volumes by 1.5% on average. Its competing phases and elements may have used any of our builds. Put on one zero, their energies agreed within 0.13 meV per atom in nine of ten, but about one magnetic run in fifty ended in another state."}, "notes": ["A learned potential took the relaxation's first steps, and DFT finished it. No distortion of lower symmetry was looked for, except any that an order of spins or orbitals brings, so the crystal may be unstable against one.", "The hull is built from a list of measured and predicted phases of these elements, in the same method. Most of those were relaxed by a learned potential and then loosely by DFT, which in a few left the potential's cell as it was.", "In our tests the cohesive energies of 22 transition metals missed by 0.4 eV per atom on average, and a compound carries its elements' errors in proportion.", "The states at the Fermi level are averaged over about 0.1 eV.", "A label such as Ga1 counts that element's sites, in the structure's order.", "The formation energy is relative to fcc Rh and α-Ga.", "Our list of phases has no other structure of this formula, so none was compared."], "values": {"formation_energy_eV_per_atom": -0.549, "energy_above_hull_meV_per_atom": 103, "cohesive_energy_eV_per_atom": 4.43, "band_gap_eV": 0.0, "states_at_fermi_level_per_eV_per_atom": 0.59, "unenhanced_sommerfeld_coefficient_mJ_per_K2_per_mol_of_atoms": 1.4, "density_g_per_cm3": 9.83, "volume_Å3_per_atom": 14.01, "magnetic_order": "none", "dimensions_of_bonding": 3, "is_polar": false, "nearest_neighbours_Å": {"Rh–Ga": 2.58}, "neighbours": {"Rh": "9 Ga (4 at 2.58, 4 at 2.67 and 1 at 2.80 Å) and 1 Rh at 2.94 Å", "Ga1": "8 Rh at 2.67 Å and 6 Ga (2 at 2.76 and 4 at 3.16 Å)", "Ga2": "5 Rh (4 at 2.58 and 1 at 2.80 Å) and 5 Ga (4 at 2.69 and 1 at 2.76 Å)"}, "lowest_mixture_of_other_formulas": [{"formula": "Rh3Ga5", "space_group": "P-1", "share_of_atoms": 0.8, "formation_energy_eV_per_atom": -0.633, "structure_is_from": "the Materials Project"}, {"formula": "RhGa", "space_group": "Pm-3m", "share_of_atoms": 0.2, "formation_energy_eV_per_atom": -0.727, "structure_is_from": "the Materials Project"}], "energy_above_that_mixture_meV_per_atom": 103}, "structure": {"cell": {"a": 3.157, "c": 14.064}, "sites": [["Rh", "4e", 0, 0, 0.3954], ["Ga", "2a", 0, 0, 0], ["Ga", "4e", 0, 0, 0.1966]], "relaxed_in": "r²SCAN", "before_relaxation": {"source": "a calculated one from the Alexandria database", "space_group": "I4/mmm", "cell": {"a": 3.19, "c": 14.247}, "sites": [["Rh", "4e", 0, 0, 0.3957], ["Ga", "2a", 0, 0, 0], ["Ga", "4e", 0, 0, 0.1964]]}}, "notes_on_the_results": {"notes": ["No lower state came from starting with parallel or opposed spins."]}, "run_times": {"relaxation_and_ground_state": ["The learned potential PET-MAD, first guess at the structure, which DFT may not use (5 atoms): 10 s on 4 vCPUs (AMD EPYC).", "r²SCAN single point, 11 runs: from 4 s (5 atoms, 512 k-points, light settings) to 18 s (10 atoms, 256 k-points, spin-polarised, light settings) on 4 vCPUs, summing to 2.0 min.", "r²SCAN single point (10 atoms, 288 k-points, spin-polarised, light settings): 12 s on 16 vCPUs (Intel Xeon).", "r²SCAN relaxation (5 atoms, 576 k-points, 6 steps): 18 s on 4 vCPUs (AMD EPYC).", "r²SCAN single point with band energies (5 atoms, 675 k-points, bands at 283 k-points): 25 s on 4 vCPUs (AMD EPYC).", "Together these used 15 vCPU-minutes."]}}